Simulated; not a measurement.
{"formula": "Mg3AuSn", "space_group": "Pmma", "property": "relaxed structure and formation energy", "method": {"name": "r²SCAN", "program": "dft", "known_error": "On alloys and other crystals with few anions or none in our tests, it missed measured formation enthalpies by 0.05 eV per atom and volumes by 1.5% on average. Its competing phases and elements may have used any of our builds. Put on one zero, their energies agreed within 0.13 meV per atom in nine of ten, but about one magnetic run in fifty ended in another state."}, "notes": ["A learned potential took the relaxation's first steps, and DFT finished it. No distortion of lower symmetry was looked for, except any that an order of spins or orbitals brings, so the crystal may be unstable against one.", "The values with spin–orbit coupling rest on a further run, with no atom moved. All the others leave it out.", "The hull is built from a list of measured and predicted phases of these elements, in the same method. Most of those were relaxed by a learned potential and then loosely by DFT, which in a few left the potential's cell as it was.", "In our tests the cohesive energies of 22 transition metals missed by 0.4 eV per atom on average, and a compound carries its elements' errors in proportion.", "The states at the Fermi level are averaged over about 0.1 eV.", "A label such as Mg1 counts that element's sites, in the structure's order.", "The formation energy is relative to hcp Mg, fcc Au and grey Sn.", "Our list of phases has no other structure of this formula, so none was compared.", "r²SCAN puts grey tin, the reference for Sn, about 0.1 eV per atom too far below white tin, the metal (against the real difference in Mehl et al., arXiv:2010.07168). So a metal's formation energy can be about 0.1 eV too high for each Sn atom, as our fit to measured intermetallics also finds, with a wide scatter. That changes its energy above the hull only where elemental Sn is a competing phase."], "values": {"formation_energy_eV_per_atom": -0.296, "energy_above_hull_meV_per_atom": 109, "cohesive_energy_eV_per_atom": 2.66, "band_gap_eV": 0.0, "states_at_fermi_level_per_eV_per_atom": 0.32, "unenhanced_sommerfeld_coefficient_mJ_per_K2_per_mol_of_atoms": 0.75, "density_g_per_cm3": 5.97, "volume_Å3_per_atom": 21.61, "magnetic_order": "none", "formation_energy_with_spin_orbit_eV_per_atom": -0.305, "band_gap_with_spin_orbit_eV": 0.0, "states_at_fermi_level_with_spin_orbit_per_eV_per_atom": 0.33, "dimensions_of_bonding": 3, "is_polar": false, "nearest_neighbours_Å": {"Mg–Au": 2.78, "Mg–Sn": 3.11}, "neighbours": {"Mg1": "4 Au at 2.78 Å, 6 Mg (2 at 3.13, 2 at 3.14 and 2 at 3.36 Å) and 2 Sn at 3.34 Å", "Mg2": "2 Au at 2.78 Å (68° apart), 4 Sn (2 at 3.11 and 2 at 3.30 Å) and 5 Mg at 3.13 to 3.36 Å", "Au": "8 Mg at 2.78 Å and 2 Au at 3.13 Å", "Sn": "10 Mg (4 at 3.11, 4 at 3.30 and 2 at 3.34 Å) and 2 Sn at 3.13 Å"}, "lowest_mixture_of_other_formulas": [{"formula": "Mg2Sn", "space_group": "Fm-3m", "share_of_atoms": 0.45, "formation_energy_eV_per_atom": -0.26, "structure_is_from": "the Materials Project"}, {"formula": "Mg5Au3", "space_group": "I4/mcm", "share_of_atoms": 0.4, "formation_energy_eV_per_atom": -0.542, "structure_is_from": "Alexandria"}, {"formula": "MgAuSn", "space_group": "F-43m", "share_of_atoms": 0.15, "formation_energy_eV_per_atom": -0.473, "structure_is_from": "the Materials Project"}], "energy_above_that_mixture_meV_per_atom": 109}, "structure": {"cell": {"a": 8.924, "b": 3.131, "c": 7.734}, "sites": [["Mg", "2e", 0.25, 0, 0.0703], ["Mg", "4i", 0.0445, 0, 0.7067], ["Au", "2b", 0, 0.5, 0], ["Sn", "2f", 0.25, 0.5, 0.4517]], "relaxed_in": "r²SCAN", "before_relaxation": {"source": "a calculated one from the Alexandria database", "space_group": "Pmma", "cell": {"a": 9.017, "b": 3.145, "c": 7.821}, "sites": [["Mg", "2e", 0.25, 0, 0.0669], ["Mg", "4i", 0.0478, 0, 0.7081], ["Au", "2b", 0, 0.5, 0], ["Sn", "2f", 0.25, 0.5, 0.4446]]}}, "notes_on_the_results": {"notes": ["No moments survive from a start with parallel spins."]}, "run_times": {"relaxation_and_ground_state": ["The learned potential PET-MAD, first guess at the structure, which DFT may not use (10 atoms): 12 s on 4 vCPUs (AMD EPYC).", "r²SCAN single point, 3 runs (10 atoms): from 10 s (144 k-points, light settings) to 18 s (144 k-points, spin-polarised, light settings) on 4 vCPUs (AMD EPYC), summing to 40 s.", "r²SCAN relaxation, 3 runs (10 atoms): from 9 s (192 k-points, 4 steps) to 18 s (192 k-points, 13 steps) on 16 vCPUs (AMD EPYC), summing to 42 s.", "r²SCAN single point with band energies (10 atoms, 216 k-points, bands at 198 k-points): 8 s on 16 vCPUs (AMD EPYC).", "r²SCAN single point with density of states (10 atoms, 108 k-points, 864-point k-mesh for the density of states): 11 s on 16 vCPUs (AMD EPYC).", "r²SCAN+SOC single point with density of states (10 atoms, 108 k-points, 864-point k-mesh for the density of states): 29 s on 16 vCPUs (AMD EPYC).", "Together these used 27 vCPU-minutes."]}}